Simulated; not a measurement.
{"formula": "Ni(CH3O2N2)2·2H2O", "space_group": "C2/c", "property": "refractive index and optical absorption", "method": {"name": "r²SCAN+U+rVV10 by independent particles, moved to HSE06's gap, without excitons, local fields, phonons or spin–orbit coupling", "program": "dft", "known_error": "We have no test on magnets, and in our tests on 54 other crystals with direct gaps over 1.2 eV, it missed the refractive index measured below the gap by 3% on average."}, "notes": ["In a magnet one shift for all transitions is crude, and those within an ion's own shell, which colour many such crystals, are missing.", "The onsets share the error of HSE06's gap. In our tests on 44 magnetic insulators of 3d metals, HSE06 missed the measured gap, mostly an edge of absorption, by 0.7 eV on average, and was usually too wide.", "Coordinates of k are in the reciprocal axes of the conventional cell.", "The remaining notes are on the crystal's structure and ground state.", "In our tests on oxides of divalent Mn or Ni, the gap in r²SCAN with a U was mostly too narrow, by up to 1.8 eV.", "r²SCAN+U+rVV10 can choose the wrong magnetic order, or give one to a crystal that really has none."], "caution": "The crystal's structure or ground state is in some doubt; see the notes after the results.", "structure": {"cell": {"a": 11.631, "b": 6.724, "c": 10.286, "beta": 110.17}, "sites": [["Ni", "4a", 0, 0, 0], ["C", "8f", 0.2486, 0.0248, 0.0347], ["O", "8f", 0.053, 0.2651, 0.6112], ["O", "8f", 0.146, 0.4895, 0.975], ["O", "8f", 0.1494, 0.026, 0.4407], ["N", "8f", 0.1286, 0.1493, 0.1647], ["N", "8f", 0.2438, 0.0966, 0.157], ["H", "8f", 0.023, 0.3417, 0.9024], ["H", "8f", 0.0962, 0.3451, 0.5608], ["H", "8f", 0.1199, 0.3002, 0.1564], ["H", "8f", 0.1292, 0.1069, 0.2609], ["H", "8f", 0.1806, 0.3339, 0.7769]], "relaxed_in": "r²SCAN+U+rVV10 (U = 2.4 eV on Ni)", "starting_structure": "a calculated one from the Materials Project"}, "values": {"refractive_index_at_long_wavelengths": 1.61, "electronic_permittivity": 2.58, "refractive_index_at_589_nm": 1.62, "refractive_index_at_589_nm_by_polarisation": {"along b": 1.53, "perpendicular to the ab plane": 1.63, "along a": 1.7}, "birefringence_at_long_wavelengths": 0.157, "birefringence_at_589_nm": 0.164, "abbe_number": 61, "onset_of_direct_absorption_at_1_per_μm_eV": 5.9, "onset_above_band_gap_eV": 0.06, "onset_of_direct_absorption_at_10_per_μm_eV": 7.19, "direct_absorption_at_589_nm_per_μm": 0, "efficiency_of_an_ideal_solar_cell_0.5_μm_thick_by_direct_absorption_percent": 0.0}, "ground_state": {"method": "r²SCAN+U+rVV10", "program": "dft", "energy_above_hull_meV_per_atom": 93, "magnetic_order": "antiferromagnetic", "kind_of_order_is_decided_in_this_method": false}, "notes_on_the_results": {"notes": ["Every transition is moved up by 1.32 eV, which makes the least direct gap 5.87 eV, as in HSE06. The band gap in HSE06 is 5.85 eV, and without phonons nothing is absorbed between the two.", "The transition across r²SCAN+U+rVV10's least direct gap, at the zone-boundary point k = (1, 0, −0.5), is weak: its Kane energy 2|p|²/m is 0.04 eV, as a mean over polarisations. The first transition at that point whose mean Kane energy is 1 eV or more lies 2.14 eV higher.", "Some polarisation reaches 1 per μm at 5.88 eV, and each has done so by 6.29 eV. But they don't all reach it at once until 6.68 eV.", "Up to 13 eV, the mean ε₂, smoothed by 0.1 eV, has peaks of 0.89 at 7.3 eV and 3.1 at 8.3 eV.", "The remaining notes are on the crystal's structure and ground state.", "The magnetic order is undecided, since the lowest states are too close to rank with confidence.", "The gap depends on the order: in r²SCAN+U+rVV10 and on the same k-points, another state, with a net moment of 2.0 μB per formula unit, has a gap that is 0.14 eV narrower."]}, "run_times": {"this_property": ["HSE06 single point with band energies (46 atoms, 18 k-points, bands at 5 k-points, spin-polarised): 84 s on 16 vCPUs (Intel Xeon).", "r²SCAN+U+rVV10 single point with independent-particle optics (46 atoms, 108 k-points, 202 bands, k·p interpolation between the k-points, spin-polarised): 2.3 min on 16 vCPUs (Intel Xeon).", "r²SCAN+U+rVV10 single point with independent-particle optics (46 atoms, 108 k-points, 1 k-point for the optics, 80 empty bands, spin-polarised): 80 s on 16 vCPUs (AMD EPYC).", "Together these used 81 vCPU-minutes."]}}